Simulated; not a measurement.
{"formula": "Sm2Ti2O5S2", "space_group": "I4/mmm", "property": "point defect", "of": {"defect": "F on O's site", "site": ["O", "8g", 0, 0.5, 0.0972]}, "method": {"name": "HSE06 supercell at one k-point, with the atoms held where r²SCAN left them after a search in PBEsol, and corrected for its size", "program": "VASP 6.6.1, with our DFT code for the band gap and the permittivities, and pydefect 0.10.1 for the correction"}, "notes": ["Only the nearest neighbours are listed, so longer bonds may be left out.", "The remaining notes are on the crystal's structure and ground state.", "Sm is calculated as trivalent, with its 4f electrons held in the core, so their moment and levels are left out. Its PAW file is pslibrary's, regenerated with an added f projector that was set by agreement with VASP.", "Sm's empty 4f level may really lie below the conduction band, and narrow the gap.", "The gap in r²SCAN is typically 20 to 30% too narrow, by our tests."], "caution": "Some of these results are doubtful; see the notes after them.", "values": {"host_band_gap_eV": 1.98, "stable_charges": [1, 0], "further_charges_may_be_stable": true, "transition_levels": [{"charges": "+1/0", "above_valence_band_eV": null, "below_conduction_band_eV": null}]}, "structure": {"cell": {"a": 3.816, "c": 23.136}, "sites": [["Sm", "4e", 0, 0, 0.3344], ["Ti", "4e", 0, 0, 0.0776], ["O", "2a", 0, 0, 0], ["O", "8g", 0, 0.5, 0.0972], ["S", "4e", 0, 0, 0.2038]], "relaxed_in": "r²SCAN", "starting_structure": "a measured one from the Crystallography Open Database"}, "ground_state": {"method": "r²SCAN", "program": "our DFT code", "energy_above_hull_meV_per_atom": 0, "magnetic_order_without_4f_moments": "none"}, "notes_on_the_results": {"notes": ["Charges from +1 to −1 were calculated, in a supercell of 99 atoms whose images lie 11.4 Å apart. There, at one mean-value k-point, away from Γ, VASP relaxed ten defect structures with PBEsol, and then, with r²SCAN, the best at each charge that the defect held. A relaxation stops, often at its first step in the second functional, once it is predicted to gain under 4 meV more in the first or 8 meV in the second, and that gain is counted. One that runs out of steps may have up to 50 meV left. The size correction (after Kumagai and Oba) uses a static permittivity of 24 to 59 by axis. Of two sites it is on the one that is lowest at a charge of +1, by 0.21 eV in PBEsol. Its other charges were started only there, and on another site its levels may differ.", "VASP then ran HSE06 on two of the defect's structures and on the perfect cell, with the atoms held. Those are the states that were stable in r²SCAN or might become so, and the hybrid hasn't tested any other charge. The valence-band top is the perfect cell's highest level, moved by r²SCAN's step from its k-point to the true top, and the gap of 2.0 eV is HSE06's by our DFT code. The 4f electrons of Sm are held in the core, so any band edge, level or trapping that they would bring is left out.", "A carrier is widely spread in the hybrid. In so small a cell its exchange with itself and the size correction then make its level too deep, so that isn't settled.", "As the Fermi level rises through the gap, the defect's charge goes from +1 to 0. (+1/0) isn't settled, and came out 1.84 eV above the valence-band top and 0.14 eV below the conduction-band bottom. No negative state was found to be stable in the gap (but no starting structure put a second electron into the first one's distortion).", "Counting from the valence-band top, the study from r²SCAN's energies, in the same gap, has (+1/0) at 1.82 eV. That study's energy at a charge of 0 isn't plain r²SCAN's, whose self-interaction tends to spread a carrier. The trapped electron's energy is taken from its orbital, as calculated in the same structure without that carrier. Not all of that study's levels are settled.", "At a charge of +1, it has 2 Ti at 2.09 Å and 2 Sm at 2.57 Å, where O had 2 Ti at 1.96 Å and 2 Sm at 2.48 Å. At a charge of 0, with one unpaired electron and 48% of the atoms' spin on two Ti, it has 2 Ti at 2.05 to 2.11 Å and 2 Sm at 2.58 Å, where O had 2 Ti at 1.96 Å and 2 Sm at 2.48 Å.", "At a charge of 0 a carrier has a wide orbital, which in so small a cell gains up to 0.09 eV too much by exchange with itself, so it may be bound that much less.", "At a charge of −1 the extra electrons spread widely from each of the search's usual starting structures that settled in PBEsol, whose conduction band lies too low. So three distorted starting structures were relaxed again at a k-point where that band lies 0.45 eV higher. None gave a settled structure with those electrons localised in the gap. A DX centre isn't ruled out."], "on_the_method": {"known_error": "Twenty donors' levels were 0.13 eV from measured ones on average, but the eight deeper than 0.1 eV were 0.3 off and the worst 1.2."}}, "run_times": {"this_property": ["Our DFT code, r²SCAN single point (11 atoms, 49 k-points): 6 s on 4 vCPUs (AMD EPYC).", "Our DFT code, HSE06 single point with band energies (11 atoms, 147 k-points, bands at 1 k-point): 1.9 min on 16 vCPUs (AMD EPYC).", "Our DFT code, r²SCAN single point with band energies (11 atoms, 144 k-points, bands at 4 k-points): 11 s on 4 vCPUs (AMD EPYC).", "Our DFT code, r²SCAN DFPT Γ-point phonons, permittivity and Born charges with their ground state (11 atoms, 128 k-points, 512-point k-mesh for the field's response in a reduced basis, 1,536-point k-mesh for the sum of the electric susceptibility): 7.8 min on 16 vCPUs (AMD EPYC).", "pydefect, finite-size charge corrections, 13 runs: 2 to 4 s each on 4 vCPUs (Intel Xeon), summing to 28 s.", "Its runs, timed or not, include those on the perfect crystal, and the semilocal search for the defect's structures."]}}